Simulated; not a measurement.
{"formula": "Sr2BiNbO6", "space_group": "Pn-3", "property": "phonon spectrum", "method": {"name": "harmonic phonons by finite displacements in r²SCAN", "program": "Our DFT code for the forces and phonopy 4.13 for the interpolation, with our own scripts for the force constants and sums", "known_error": "In our tests of r²SCAN, 11 of 136 crystals with a measured structure had an imaginary mode, and in 7 crystals whose lowest mode was at 20i to 73i cm⁻¹, VASP's lay within 9 cm⁻¹ of it."}, "notes": ["The force constants are from frozen waves at 4 distinct wavevectors, on a superlattice that is at least 16 Å across.", "The LO–TO splitting is from Born charges and ε∞ found by perturbation theory in our DFT code with r²SCAN.", "The zone's boundary is listed only where a wave doubles the cell.", "The dispersion's lines are in the reciprocal axes of the conventional cell, and run from Γ up to the wave that doubles the primitive cell. A point with * is interpolated, which is least sure for the lowest branches, and can make a real mode imaginary. At ζ = 0 the longitudinal modes have their shift for that direction. Only the lowest and the highest modes are listed, and … stands for the rest.", "A negative frequency is an imaginary one.", "The vibrations are calculated without spin–orbit coupling, which can shift them with such heavy atoms.", "The remaining notes are on the crystal's structure and ground state.", "With spin–orbit coupling a gap in r²SCAN is usually too narrow, so it needn't be nearer the real one than the gap without."], "caution": "Some of these results are doubtful; see the notes after them.", "structure": {"origin_choice": 2, "cell": {"a": 8.419}, "sites": [["Sr", "2a", 0.25, 0.25, 0.25], ["Sr", "6d", 0.25, 0.75, 0.75], ["Bi", "4b", 0, 0, 0], ["Nb", "4c", 0.5, 0.5, 0.5], ["O", "24h", 0.0364, 0.5449, 0.7703]], "relaxed_in": "r²SCAN", "starting_structure": "a calculated one from the Materials Project"}, "values": {"has_imaginary_modes": true, "most_imaginary_frequency_cm-1": -114, "most_imaginary_at": "Γ", "highest_frequency_cm-1": 754, "optical_frequencies_at_gamma_cm-1": [-114, -114, -114, -95, -95, -95, -80, -80, -80, -41, -41, -41, -32, -32, -32, -13, 33, 33, 50, 50, 50, 55, 55, 60, 60, 60, 78, 78, 78, 92, 92, 92, 93, 93, 93, 102, 102, 102, 105, 105, 105, 105, 118, 118, 118, 118, 118, 145, 145, 145, 161, 161, 161, 195, 195, 195, 200, 200, 204, 204, 204, 233, 233, 233, 242, 260, 260, 260, 278, 287, 287, 287, 308, 308, 308, 312, 312, 312, 319, 319, 319, 339, 339, 373, 375, 377, 377, 377, 391, 391, 391, 394, 394, 394, 398, 398, 398, 402, 402, 402, 420, 439, 439, 461, 461, 528, 528, 528, 532, 532, 661, 661, 661, 747, 747, 747, 754], "frequencies_at_zone_boundary_cm-1": {"X": [-103, -103, -90, -90, -84, -84, -71, -71, -71, -71, -61, -61, -6, -6, 6, 6, 31, 31, 41, 41, 54, 54, 56, 56, 59, 59, 73, 73, 78, 78, 87, 87, 89, 89, 98, 98, 100, 100, 103, 103, 105, 105, 118, 118, 122, 122, 126, 126, 134, 134, 158, 158, 158, 158, 171, 171, 201, 201, 214, 214, 216, 216, 221, 221, 241, 241, 242, 242, 252, 252, 273, 273, 290, 290, 299, 299, 310, 310, 318, 318, 322, 322, 350, 350, 359, 359, 370, 370, 378, 378, 380, 380, 394, 394, 396, 396, 401, 401, 422, 422, 428, 428, 444, 444, 464, 464, 492, 492, 510, 510, 531, 531, 671, 671, 674, 674, 742, 742, 747, 747], "R": [-96, -96, -96, -84, -84, -84, -83, -83, -66, -66, -66, -28, -28, -28, 34, 34, 34, 36, 43, 43, 43, 58, 58, 69, 69, 69, 82, 84, 84, 84, 86, 86, 86, 111, 111, 118, 118, 118, 138, 138, 138, 139, 139, 141, 141, 141, 161, 164, 164, 168, 173, 173, 173, 176, 176, 176, 225, 225, 225, 225, 227, 227, 227, 230, 230, 230, 231, 231, 285, 290, 290, 290, 315, 315, 315, 324, 324, 324, 328, 328, 328, 344, 344, 344, 366, 366, 366, 367, 367, 368, 387, 387, 387, 420, 420, 420, 431, 431, 431, 431, 431, 458, 458, 458, 500, 500, 500, 502, 502, 510, 510, 510, 691, 694, 694, 694, 733, 733, 733, 735], "M": [-92, -92, -86, -86, -85, -85, -79, -79, -78, -78, -45, -45, -45, -45, 9, 9, 17, 17, 54, 54, 56, 56, 59, 59, 74, 74, 78, 78, 82, 82, 86, 86, 94, 94, 100, 100, 107, 107, 117, 117, 123, 123, 127, 127, 144, 144, 144, 144, 148, 148, 158, 158, 162, 162, 191, 191, 210, 210, 216, 216, 225, 225, 230, 230, 236, 236, 236, 236, 271, 271, 279, 279, 291, 291, 295, 295, 325, 325, 328, 328, 334, 334, 352, 352, 360, 360, 368, 368, 377, 377, 387, 387, 388, 388, 413, 413, 418, 418, 423, 423, 447, 447, 449, 449, 498, 498, 501, 501, 505, 505, 507, 507, 682, 682, 683, 683, 739, 739, 740, 740]}, "dispersion_cm-1": {"(ζ, 0, 0)": {"ζ = 0": [-114, -114, -95, -95, -95, -88, -80, -80, -70, -41, -41, -41, -32, -32, -13, 0, 0, 0, 33, 33, 39, 50, 50, 50, 55, 55, 60, 60, 60, "…", 532, 532, 661, 661, 661, 669, 747, 747, 747, 754], "ζ = 1/4*": [-108, -105, -96, -95, -92, -81, -77, -65, -58, -58, -56, -50, -40, -33, -2, "…", 665, 665, 665, 674, 746, 746, 747, 753], "ζ = 1/2": [-103, -103, -90, -90, -84, -84, -71, -71, -71, -71, -61, -61, -6, -6, 6, 6, 31, 31, 41, 41, 54, 54, 56, 56, 59, 59, 73, 73, 79, 79, "…", 531, 531, 671, 671, 674, 674, 742, 742, 747, 747]}, "(ζ, ζ, 0)": {"ζ = 0": [-114, -114, -95, -95, -95, -88, -80, -80, -70, -41, -41, -41, -32, -32, -13, 0, 0, 0, 33, 33, 39, 50, 50, 50, 55, 55, 60, 60, 60, "…", 532, 532, 661, 661, 661, 669, 747, 747, 747, 754], "ζ = 1/4*": [-98, -97, -95, -92, -91, -80, -69, -69, -64, -58, -51, -48, -43, -27, 23, "…", 670, 745, 745, 746, 751], "ζ = 1/2": [-92, -92, -86, -86, -85, -85, -79, -79, -78, -78, -45, -45, -45, -45, 9, 9, 17, 17, 54, 54, 57, 57, 59, 59, 74, 74, 78, 78, 82, 82, "…", 507, 507, 682, 682, 683, 683, 739, 739, 740, 740]}, "(ζ, ζ, ζ)": {"ζ = 0": [-114, -114, -95, -95, -95, -88, -80, -80, -70, -41, -41, -41, -32, -32, -13, 0, 0, 0, 33, 33, 39, 50, 50, 50, 55, 55, 60, 60, 60, "…", 532, 532, 661, 661, 661, 669, 747, 747, 747, 754], "ζ = 1/4*": [-97, -91, -91, -85, -85, -75, -75, -71, -64, -64, -58, -34, -34, -20, 13, 25, 25, 42, 43, 43, 61, 61, 64, 64, "…", 674, 674, 674, 744, 744, 745, 750], "ζ = 1/2": [-96, -96, -96, -84, -84, -84, -83, -83, -66, -66, -66, -28, -28, -28, 34, 34, 34, 36, 43, 43, 43, 58, 58, 69, 69, 69, 82, 84, 84, 84, 86, 86, 86, 111, 111, 118, 118, 118, "…", 510, 510, 510, 691, 694, 694, 694, 733, 733, 733, 735]}}, "density_of_states": {"bin_width_cm-1": 40, "percent_of_modes": [3, 9, 11, 9, 3, 9, 3, 7, 6, 7, 7, 3, 3, 2, 0, 0, 3, 1, 3], "percent_imaginary": 12.3}, "mean_frequency_cm-1": null, "zero_point_energy_meV_per_atom": null, "vibrational_entropy_J_per_K_mol_atoms": null, "isochoric_heat_capacity_J_per_K_mol_atoms": null}, "ground_state": {"method": "r²SCAN", "program": "our DFT code", "energy_above_hull_meV_per_atom": 78, "magnetic_order": "none"}, "notes_on_the_results": {"notes": ["There are imaginary modes at 4 of the 4 wavevectors that were calculated. The lowest calculated mode is 114i cm⁻¹ at Γ. It has 65% of its kinetic energy on O and 33% on Sr. O moves furthest. So the crystal would distort at 0 K, unless zero-point motion prevents it. Heat can make such a structure stable, which harmonic phonons can't show.", "The optical frequencies at Γ are without the shift of the longitudinal modes, which takes none above the highest.", "The sums over the modes don't count as values, since they need every mode to be real. With every imaginary mode, which is 12.3% of all, taken as a real one of the same size, the sums over the zone give a mean frequency of 253 cm⁻¹, a zero-point energy of 47.1 meV per atom, and at 298 K an entropy of 30.4 and a heat capacity of 21.3 J/(K·mol of atoms). The lowest gap in the spectrum runs from 532 to 661 cm⁻¹.", "The remaining notes are on the crystal's structure and ground state.", "The ground state's band edges weren't searched for again with spin–orbit coupling, so its gap with that may be too wide.", "Without spin–orbit coupling, a wide gap in r²SCAN of an oxide of Bi is typically within about 10% of the measured edge of absorption."]}, "run_times": {"this_property": ["Our DFT code, r²SCAN single point (40 atoms, 32 k-points): 19 s on 4 vCPUs (AMD EPYC).", "Our DFT code, r²SCAN single point, 51 runs: from 17 s (40 atoms, 32 k-points) to 2.3 min (80 atoms, 16 k-points) on 16 vCPUs, summing to 50 min.", "Our DFT code, r²SCAN DFPT permittivity and Born charges with their ground state (40 atoms, 32 k-points, further k-points of its own for the field's response): 61 s on 16 vCPUs (AMD EPYC).", "phonopy, phonon spectrum and thermal properties from given force constants (40 atoms): 12 s on 4 vCPUs (Intel Xeon).", "phonopy, phonon density of states from given force constants (40 atoms): 3 s on 4 vCPUs (Intel Xeon).", "phonopy, phonon dispersion from given force constants (40 atoms): 3 s on 4 vCPUs (Intel Xeon).", "Together these used 14 vCPU-hours."]}}